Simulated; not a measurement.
{"formula": "K3VCl6", "space_group": "P2_1/c", "property": "Bader charges", "method": {"name": "r²SCAN+U+rVV10 (U = 1 eV on V), with Bader's analysis of the density", "program": "our DFT code", "known_error": "In our tests on over 100 crystals, our DFT code's and VASP's mean charges of an element differed by 0.01 e in the median, and by about 0.3 e at most, in perchlorates, where our DFT code's match a calculation with all the electrons."}, "notes": ["A Bader charge is not an oxidation state: in a salt it's usually smaller, and in an alloy it also counts how the atoms share the space.", "Our own script averages the atoms' charges, and gives any maximum of the density on a bond between two like atoms of a non-metal or metalloid to those atoms.", "The remaining notes are on the crystal's structure and ground state.", "In our tests on five chlorides and bromides, the gap in r²SCAN with a U was up to 1.5 eV too narrow.", "r²SCAN+U+rVV10 can choose the wrong magnetic order, or give one to a crystal that really has none."], "caution": "The crystal's structure or ground state is in some doubt; see the notes after the results.", "values": {"mean_charges_e": {"K": 0.86, "V": 1.81, "Cl": -0.73}, "mean_basin_volumes_Å3": {"K": 21.0, "V": 9.3, "Cl": 33.4}}, "structure": {"cell": {"a": 7.067, "b": 7.579, "c": 12.497, "beta": 125.11}, "sites": [["K", "2a", 0, 0, 0], ["K", "4e", 0.2811, 0.0793, 0.7514], ["V", "2d", 0.5, 0, 0.5], ["Cl", "4e", 0.1691, 0.0361, 0.2799], ["Cl", "4e", 0.2708, 0.6661, 0.0502], ["Cl", "4e", 0.4013, 0.2303, 0.0592]], "relaxed_in": "r²SCAN+U+rVV10 (U = 1 eV on V)", "starting_structure": "a calculated one from the Alexandria database"}, "ground_state": {"method": "r²SCAN+U+rVV10", "program": "our DFT code", "energy_above_hull_meV_per_atom": 23, "magnetic_order": "ferromagnetic", "kind_of_order_is_decided_in_this_method": false}, "notes_on_the_results": {"notes": ["The remaining notes are on the crystal's structure and ground state.", "The crystal lies 23 meV per atom above another structure of this formula, one built by analogy with a form of K₃RhCl₆, in space group P2_1/c too but with its atoms arranged differently.", "The magnetic order is undecided, since the lowest states are too close to rank with confidence. The spins lie 7.1 Å or more apart and hardly couple, so they would be paramagnetic at all but the lowest temperatures.", "The gap depends on the order: in r²SCAN+U+rVV10 and on the same k-points, another state, with opposed spins and no net moment, has a gap that is 0.06 eV wider."]}, "run_times": {"this_property": ["Our DFT code, r²SCAN+U+rVV10 single point with Bader charges (20 atoms, 72 k-points, spin-polarised): 33 s on 16 vCPUs (AMD EPYC)."]}}